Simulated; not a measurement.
{"formula": "CaTi2TeO8", "space_group": "C2/m", "property": "band gap under pressure", "method": {"name": "r²SCAN, from cells of slightly less and more volume with the shape and atoms relaxed, at 0 K", "program": "dft", "known_error": "In our tests of r²SCAN on nine mostly stiff crystals without moments, the gap's dE/d ln V was on average 1.0 eV from the measured one and its dE/dP 7 meV per GPa, though a soft crystal's error per GPa can be many times that."}, "notes": ["The slopes leave out spin–orbit coupling, which can change them.", "The remaining notes are on the crystal's structure and ground state.", "The gap in r²SCAN is typically 20 to 30% too narrow, by our tests."], "caution": "Some of these results are doubtful; see the notes after them.", "values": {"gap_slope_with_pressure_meV_per_GPa": null, "gap_slope_with_log_volume_eV": null, "least_direct_gap_slope_with_log_volume_eV": null, "hydrostatic_bulk_modulus_GPa": 62.6}, "structure": {"cell": {"a": 7.093, "b": 6.32, "c": 6.528, "beta": 96.23}, "sites": [["Ca", "2a", 0, 0, 0], ["Ti", "4i", 0.4516, 0, 0.7687], ["Te", "2c", 0, 0, 0.5], ["O", "4i", 0.2705, 0, 0.5304], ["O", "4i", 0.3267, 0, 0.9899], ["O", "8j", 0.0052, 0.2092, 0.7156]], "relaxed_in": "r²SCAN", "starting_structure": "a calculated one from the Alexandria database"}, "ground_state": {"method": "r²SCAN", "program": "dft", "energy_above_hull_meV_per_atom": 92, "band_gap_eV": 2.58, "band_gap_with_spin_orbit_eV": 2.58, "magnetic_order": "none"}, "notes_on_the_results": {"notes": ["With 2% less and more volume (steps of 0.02 in ln V), and the shape and atoms relaxed, the pressure changes by +1.22 and −1.29 GPa, which is a bulk modulus of 62.6 GPa. Each 1% of volume changes a by 0.84%, b by −0.14% and c by 0.38%, and the angles too.", "The r²SCAN gap changes by −36 meV when squeezed and by +24 meV when stretched. Those make no single slope. The squeezed side alone gives a dE/d ln V of 1.78 eV and the stretched side 1.20, and neither counts as a result.", "The least direct gap changes by −59 meV when squeezed and by +50 meV when stretched. Those make no single slope. The squeezed side alone gives a dE/d ln V of 2.94 eV and the stretched side 2.48, and neither counts as a result."]}, "run_times": {"this_property": ["r²SCAN relaxation in a fixed cell, 9 runs (12 atoms, 256 k-points): from 7 s (1 step) to 34 s (6 steps) on 16 vCPUs (Intel Xeon), summing to 2.3 min.", "r²SCAN single point with band energies, 3 runs (12 atoms, 64 k-points): from 15 s (bands at 79 k-points) to 17 s (bands at 43 k-points) on 4 vCPUs (Intel Xeon), summing to 48 s.", "Together these used 40 vCPU-minutes."]}}